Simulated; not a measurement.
{"formula": "CdSe", "space_group": "P6_3mc", "property": "the bulk modulus, at the volume where the RPA's energy is least", "method": {"name": "the RPA on the bulk modulus, starting from the crystal as relaxed in r²SCAN+rVV10", "program": "VASP 6.6.1; our DFT code", "by_quantity": ["bulk modulus: RPA"], "in_general": "Exact exchange plus correlation in the random-phase approximation (RPA), on r²SCAN's orbitals, at five volumes, without vibrations. The ground state's own method gives the curve's shape. Against measurements listed by Goldzak et al. (2022) and Levämäki et al. (2014), it missed on average by 2% for seven simple insulators, 4% for ten nonmagnetic transition metals and 7% for five soft metals. r²SCAN missed by 3, 8 and 6%. VASP gives the exchange and correlation energies, or our DFT code for a soft metal, and in a check the other repeats them. Our own scripts choose the cells, combine and extrapolate the runs, and fit the curve.", "caveats": ["The error is judged from the energies' scatter and their changes with the settings, and from the error of the volume, on which a modulus depends steeply. It leaves out the RPA's own error."]}, "notes": ["The error is judged from the energies' scatter and their changes with the settings, and from the error of the volume, on which a modulus depends steeply. It leaves out the RPA's own error. The calculations went as far as 48 k-points."], "values": {"bulk_modulus_by_the_RPA_in_GPa": 54}, "structure": {"cell": {"a": 4.317, "c": 7.041}, "sites": [["Cd", "2b", "1/3", "2/3", 0], ["Se", "2b", "1/3", "2/3", 0.3759]], "relaxed_in": "r²SCAN+rVV10", "starting_structure": "a measured one from the Crystallography Open Database"}, "notes_on_the_results": {"notes": ["VASP calculated the energy by the RPA, with exact exchange, on r²SCAN's orbitals, at 23.27, 25.71, 28.42, 31.40 and 34.71 Å³ per atom. The cell's shape changes as it does under a slight pressure in r²SCAN+rVV10. At each volume, r²SCAN+rVV10 relaxed the atoms.", "Bulk modulus by the RPA: 54 ± 4 GPa, at zero pressure and without vibrations. That is at 28.37 Å³ per atom, where its energy is least.", "From the same cells r²SCAN+rVV10 gives 54 GPa, at its own 28.42 Å³ per atom.", "At those volumes the RPA's energy lies 226, 54, 0, 48 and 167 meV per atom above the lowest of them, and r²SCAN+rVV10's figures are 226, 52, 0, 44 and 162.", "r²SCAN+rVV10's curve is scaled and tilted to fit the RPA's energies, which scatter about it by 1.8 meV per atom. The symmetry is kept, so nothing here tests whether the crystal is stable."], "on_the_method": {"uncertainty_of_the_calculation": {"bulk modulus": "3.8 GPa"}}}, "run_times": {"this_calculation": ["Our DFT code, r²SCAN+rVV10 relaxation in a fixed cell, 7 runs (4 atoms, 486 k-points): from 28 s (3 steps) to 93 s (2 steps) on 4 vCPUs (Intel Xeon), summing to 6.2 min."]}}